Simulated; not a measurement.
{"series": "Interstitials at the threading edge (a-type) dislocation in 4H-SiC", "what_changes": "the defect", "about": "These values are gathered from the members' own records, and the series may have further members that aren't given here. A pair of members is compared in the methods that have both. The methods disagree on it if two put it in opposite orders, each by more than any stated margin, and it's otherwise too close to tell if one is within that margin. Signs are counted likewise. A percentage is null where the mean size is within the margin. Agreement between methods doesn't show that they're right.", "quantities": [{"quantity": "the binding energy at the best place found, with the Fermi level at mid-gap unless a note says otherwise, in eV (positive for attraction)", "methods_and_checks": ["Plane-wave PAW DFT, on periodic arrays of dislocations 1 to 4 nm apart. r²SCAN relaxed the structures, and the other methods are single points. This kind of calculation missed its small check against measurements. In Si, r²SCAN binds neutral O 44% and neutral B 90% more strongly than measured, and neutral Au 53% more weakly, though measurements average over sites. A weaker check of sites, mostly against images of nitride alloys, passed with 9 of 10: in eight cases in GaN, AlN and diamond (four from one experiment) r²SCAN puts the solute on the observed side of the core, as its size alone would, and in GaN it picks the dislocation that gathers more Al, but not the one that gathers more Mg. Binding energies in other hosts, and the charge levels, are unchecked."], "members": [{"member": "H", "note": "Its charge is −1 at the core and +1 in the perfect crystal. In r²SCAN the clean cell would itself take up charge at that Fermi level, so the neutral line isn't the true reference there. Its record lists other doubts.", "r²SCAN": 3.92, "HSE06": 3.67, "dielectric-dependent r²SCAN hybrid": 3.82}, {"member": "He", "note": "In r²SCAN the clean cell would itself take up charge at that Fermi level, so the neutral line isn't the true reference there. Its record lists other doubts.", "r²SCAN": 1.54, "HSE06": 1.51, "dielectric-dependent r²SCAN hybrid": 1.55}, {"member": "Li", "note": "Its charge is −1 at the core and +1 in the perfect crystal. In r²SCAN the clean cell would itself take up charge at that Fermi level, so the neutral line isn't the true reference there. Its record lists other doubts.", "r²SCAN": 3.01, "HSE06": 2.67, "dielectric-dependent r²SCAN hybrid": 2.92}, {"member": "B", "note": "Its charge is 0 at the core and +1 in the perfect crystal. In r²SCAN the clean cell would itself take up charge at that Fermi level, so the neutral line isn't the true reference there. Its record lists other doubts.", "r²SCAN": 8.89, "HSE06": 8.82, "dielectric-dependent r²SCAN hybrid": 9.09}, {"member": "C", "note": "In r²SCAN the clean cell would itself take up charge at that Fermi level, so the neutral line isn't the true reference there. Its record lists other doubts.", "r²SCAN": 8.37, "HSE06": 8.64, "dielectric-dependent r²SCAN hybrid": 8.42}, {"member": "N", "note": "In r²SCAN the clean cell would itself take up charge at that Fermi level, so the neutral line isn't the true reference there. Its record lists other doubts.", "r²SCAN": 7.1, "HSE06": 7.1, "dielectric-dependent r²SCAN hybrid": 7.27}, {"member": "O", "note": "Its charge is +1 at the core and 0 in the perfect crystal. In r²SCAN the clean cell would itself take up charge at that Fermi level, so the neutral line isn't the true reference there. Its record lists other doubts.", "r²SCAN": 6.57, "HSE06": 6.64, "dielectric-dependent r²SCAN hybrid": 6.75}, {"member": "F", "note": "Its charge is 0 at the core and −1 in the perfect crystal. In r²SCAN the clean cell would itself take up charge at that Fermi level, so the neutral line isn't the true reference there. Its record lists other doubts.", "r²SCAN": 5.01, "HSE06": 4.96, "dielectric-dependent r²SCAN hybrid": 5.22}, {"member": "Na", "note": "Its charge is −1 at the core and +1 in the perfect crystal. In r²SCAN the clean cell would itself take up charge at that Fermi level, so the neutral line isn't the true reference there. Its record lists other doubts.", "r²SCAN": 6.05, "HSE06": 5.74, "dielectric-dependent r²SCAN hybrid": 5.96}, {"member": "Al", "note": "Its charge is 0 at the core and +3 in the perfect crystal. In r²SCAN the clean cell would itself take up charge at that Fermi level, so the neutral line isn't the true reference there. Its record lists other doubts.", "r²SCAN": 9.35, "HSE06": 9.03, "dielectric-dependent r²SCAN hybrid": 9.39}, {"member": "Si", "note": "Its charge is 0 at the core and +2 in the perfect crystal. In r²SCAN the clean cell would itself take up charge at that Fermi level, so the neutral line isn't the true reference there. Its record lists other doubts.", "r²SCAN": 10.68, "HSE06": 10.55, "dielectric-dependent r²SCAN hybrid": 10.84}, {"member": "Ni", "note": "In r²SCAN the clean cell would itself take up charge at that Fermi level, so the neutral line isn't the true reference there. Its record lists other doubts.", "r²SCAN": 6.63, "HSE06": 6.37, "dielectric-dependent r²SCAN hybrid": 6.57}], "agreement": {"margin": 0.03, "all methods": {"on_each_member's_sign": {"agree": 12, "disagree": 0}, "on_each_pair's_order": {"agree": 65, "disagree": 1}}, "HSE06 against r²SCAN": {"on_each_member's_sign": {"agree": 12, "disagree": 0}, "on_each_pair's_order": {"agree": 65, "disagree": 1}, "mean_difference": -0.118, "mean_absolute_difference_as_percent_of_the_mean_size": 2.7, "mean_absolute_difference_in_changes_between_members_as_percent_of_their_mean_size": 6.7}, "dielectric-dependent r²SCAN hybrid against r²SCAN": {"on_each_member's_sign": {"agree": 12, "disagree": 0}, "on_each_pair's_order": {"agree": 65, "disagree": 1}, "mean_difference": 0.0567, "mean_absolute_difference_as_percent_of_the_mean_size": 1.8, "mean_absolute_difference_in_changes_between_members_as_percent_of_their_mean_size": 4.5}}}]}